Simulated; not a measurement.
{"formula": "Ba2IrS", "space_group": "P2_1/m", "property": "band gap", "method": {"name": "HSE06, without phonons or spin–orbit coupling, but for the values that name the coupling", "program": "dft", "known_error": "In our tests HSE06 closed several narrow gaps, of up to 0.3 eV, and an optical one of 0.75 eV. A zero can also be false where the real crystal has a lower symmetry."}, "notes": ["The calculation keeps the crystal's symmetry, so it could miss a gap that needs orbitals or charges to order, or atoms to pair."], "values": {"band_gap_eV": 0.0, "band_gap_with_spin_orbit_eV": 0.0}, "structure": {"cell": {"a": 6.138, "b": 4.611, "c": 9.06, "beta": 104.89}, "sites": [["Ba", "2e", 0.1463, 0.25, 0.1692], ["Ba", "2e", 0.3069, 0.25, 0.6595], ["Ir", "2e", 0.5603, 0.25, 0.0209], ["S", "2e", 0.7819, 0.25, 0.5901]], "relaxed_in": "r²SCAN+rVV10", "starting_structure": "a calculated one from the Open Quantum Materials Database"}, "ground_state": {"method": "r²SCAN+rVV10", "program": "dft", "energy_above_hull_meV_per_atom": 99, "band_gap_eV": 0.0, "band_gap_with_spin_orbit_eV": 0.0, "magnetic_order": "none"}, "notes_on_the_results": {"notes": ["The valence and conduction bands overlap, by at least 0.37 eV.", "When HSE06 is made self-consistent with spin–orbit coupling, any gap is still under 0.05 eV."]}, "run_times": {"this_property": ["HSE06 single point with band energies (8 atoms, 72 k-points, bands at 9 k-points): 26 s on 16 vCPUs (AMD EPYC).", "HSE06 single point (8 atoms, 72 k-points): 18 s on 16 vCPUs (AMD EPYC).", "HSE06+SOC single point with band energies (8 atoms, 72 k-points, bands at 1 k-point): 87 s on 32 vCPUs (AMD EPYC).", "Together these used 58 vCPU-minutes."]}}